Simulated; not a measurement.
{"step": "WO(OH)Cl2* → WO2Cl2* + H*", "face": "W(110)", "about": "Part of a network of reactions for the thermal atomic layer deposition of W on itself. The slab was cut from the crystal at rev-vdW-DF2's lattice (a = 3.172 Å), and is 6.7 Å thick, with its lowest 50% of atoms held. In rev-vdW-DF2's tests of this slab with Cl, CO and an adatom, a finer k-mesh than the energies' moved an energy of adsorption by up to 0.04 eV (2.1%), a wider cell (where the site was the same) by 0.010 eV (0.5%), and more held layers by 0.02 eV (0.8%), where the percentages are of those energies' mean size.", "method": "Plane-wave PAW DFT in our DFT code. rev-vdW-DF2 made the structures and vibrations, from starts that learned potentials proposed, and r²SCAN+rVV10, optB88-vdW and RPBE are single points on those structures. optB88-vdW is close kin to rev-vdW-DF2, so their agreement shows little, and RPBE has no dispersion, so it binds large fragments too weakly. A star marks what is adsorbed. Each fragment is alone in its cell on a clean face, where a film that grows is crowded and rough. Energies are electronic, with no zero-point energy unless they say so. The slab is W64, with its lowest 32 atoms held, in a cell of 1.14 nm² by 22.5 Å, with a dipole correction. Its k-mesh is 3×3 for structures and 3×3 for energies, which are extrapolated from a Gaussian smearing of 0.2 eV. Each energy had a search for lower electronic states. rev-vdW-DF2's also tested for a magnet, and the other methods have spin only where it found one. Wavenumbers are with the slab held still, so by the reduced mass the stretch of a bond to one of its atoms is too low, by up to about half where that atom is much the lighter. Reactants and products are each at their lowest found, and apart, from runs that aren't among those timed here. For a metal complex that any cycle doses, a whole silane, H2, O2, O3 and N2O, that is only among the forms in which it lands from the gas. Atoms count as bonded within 1.22 times the sum of their covalent radii plus 0.1 Å, and hollows of different stacking aren't told apart.", "search": "The learned potential PET-MAD began 18 scans and 40 guesses with the bonds half made, and refined the lowest, which it also tried at 24 other places. Another learned potential climbed from 32 copies of the lowest tops. DFT tried 2 of the lowest paths, and a lower one may exist. Moves between sites and conformers are taken to be faster than the step. One calculator jumped between all these structures, which is the likely cause of any warning on its trajectory's energy.", "known_errors": ["Against 15 barriers of small molecules on Ru, Rh, Ir and NiAl, derived from measurements (three are those of functionals that match molecular beams, one of them RPBE), the mean absolute error was 0.41 eV (46% of the mean size) in rev-vdW-DF2, 0.50 (55%) in r²SCAN+rVV10, 0.35 (39%) in optB88-vdW and 0.16 (18%) in RPBE. On average rev-vdW-DF2 put the 7 from the gas 0.56 eV (77%) too low, the 5 splittings on the surface 0.29 eV (31%) too low and the 3 recombinations 0.28 eV (22%) too high. In rev-vdW-DF2, 29 differences between them of over 0.2 eV (0.87 on average) were 58% off, and 86% had the right sign. So rev-vdW-DF2 missed our pass mark (0.2 eV and 25%, with differences under 50% off and 85% right in sign). RPBE met it. Trends between faces are barely tested. No measured case had a halogen, a precursor or a large ligand, or was on Mo or a silicide.", "In all 26 whole reactions that were checked against tabulated enthalpies (of metal halides, carbonyls and RuO₄), all four methods put the way from the gaseous precursor to the film too far uphill, by a mean 1.6 to 1.9 eV a molecule (47% to 57% of the mean size). Their spread doesn't show this error, and how it's shared among the steps is unknown.", "A random 162 steps were searched again on PET-MAD alone, about three times as hard and from another seed. In rev-vdW-DF2 its top was over 0.1 eV lower (about 14% of a typical barrier) in 24, and that much higher in 11. Only 10 of the lower ones were converged saddles that lead to the products, and those were at most 0.5 eV lower.", "As a test of the program alone, VASP made r²SCAN+rVV10 single points on the same structures for 1099 steps of smaller fragments without spin. Its barriers differed from our DFT code's by a mean 0.004 eV (0.6% of their mean size), and by at most 0.03."], "outcome": "The top is a saddle that was converged on DFT's forces, with a negative curvature along its mode. DFT relaxations from its two sides gave the structures before and after it. Those could stop at 0.05 eV/Å, so either may be a shelf and no true minimum.", "top_above_the_reactants_eV": {"rev-vdW-DF2": 0.57, "r²SCAN+rVV10": 0.6, "optB88-vdW": 0.65, "RPBE": 0.81, "range": "0.24 eV, 37% of their mean size (0.08 eV without RPBE)"}, "reaction_energy_eV": {"rev-vdW-DF2": -0.72, "r²SCAN+rVV10": -0.84, "optB88-vdW": -0.73, "RPBE": -0.47, "range": "0.37 eV, 54% of their mean size (0.12 eV without RPBE)", "signs": "agree"}, "rates": {"about": "By transition-state theory, at kT/h over the highest in free energy of the top and the two sides, with no tunnelling, diffusion or count of equivalent paths. Where two fragments meet, a constant is per site, and is to be multiplied by both coverages. The adsorbate's atoms vibrate harmonically on a rigid slab, with imaginary modes and those under 50 cm⁻¹ raised to that, which understates the entropy of what is loosely bound.", "°C": [200, 300, 400], "forward": {"rev-vdW-DF2_zero_point_change_to_the_top_eV": -0.16, "rev-vdW-DF2_prefactor_over_the_top_at_300_°C_per_s": "2.4e+12", "log10_rate_constant_per_s": {"rev-vdW-DF2": [8.0, 8.7, 9.3], "r²SCAN+rVV10": [7.7, 8.5, 9.1], "optB88-vdW": [7.1, 8.1, 8.7], "RPBE": [5.5, 6.7, 7.6], "range": [2.5, 2.0, 1.7], "range_without_RPBE": [0.9, 0.6, 0.6]}}, "backward": {"rev-vdW-DF2_zero_point_change_to_the_top_eV": -0.07, "rev-vdW-DF2_prefactor_over_the_top_at_300_°C_per_s": "8.3e+12", "log10_rate_constant_per_s": {"rev-vdW-DF2": [-0.1, 2.2, 3.8], "r²SCAN+rVV10": [-1.8, 0.8, 2.7], "optB88-vdW": [-1.1, 1.4, 3.2], "RPBE": [-0.1, 2.3, 3.9], "range": [1.7, 1.5, 1.2], "range_without_RPBE": [1.7, 1.4, 1.1]}}}, "in_rev-vdW-DF2": {"apart": {"WO(OH)Cl2*": "W to 4 W; Cl to 1 W (×2); O to 1 W", "WO2Cl2*": "W to 3 W; Cl to 1 W; Cl to 2 W; O to 1 W (×2)", "H*": "H to 3 W"}, "along_the_path": {"before": {"eV_against_the_top_on_the_structures_mesh": -0.45, "parting_O4–H5_Å": 0.98, "bonded": "W to 4 W; Cl to 1 W (×2); O to 1 W (×2)"}, "top": {"eV_against_the_top_on_the_structures_mesh": 0.0, "parting_O4–H5_Å": 1.23, "bonded": "W to 4 W; Cl to 1 W (×2); O to 1 W (×2); H to 1 W"}, "after": {"eV_against_the_top_on_the_structures_mesh": -1.39, "parting_O4–H5_Å": 3.42, "bonded": "W to 4 W; Cl to 1 W (×2); O to 1 W (×2); H to 3 W"}}, "at_the_top": {"bonds_to_the_slab_Å": {"W1–W(s)": [2.63, 2.7, 2.84, 3.08], "Cl2–W(s)": [2.57], "Cl3–W(s)": [2.53], "O4–W(s)": [2.13], "H5–W(s)": [2.05], "O6–W(s)": [2.01]}, "own_bonds_Å": {"W1–Cl2": 2.46, "W1–Cl3": 2.49, "W1–O4": 1.94, "O4–H5": 1.23, "W1–O6": 1.86}, "bader_charge_e": -1.57, "bader_charges_e": {"W1": 1.43, "Cl2": -0.56, "Cl3": -0.58, "O4": -1.03, "H5": 0.18, "O6": -1.0}, "work_function_eV": {"clean": 5.02, "with_it": 4.97}, "d_band_centre_of_the_bonded_atoms_when_clean_eV": 0.0, "largest_move_of_a_slab_atom_Å": 0.2, "wavenumbers_cm-1": "1369i 56 82 90 123 141 170 171 207 261 278 283 338 424 522 619 667 1147", "structure_Å": "W1 0.00 0.00 2.11; Cl2 -1.48 -1.93 2.51; Cl3 -2.03 1.35 2.66; O4 0.97 1.68 2.14; H5 2.01 2.00 1.57; O6 1.50 -1.10 2.19; W(s) -1.13 -1.32 0.03; W(s) -1.98 1.31 0.13; W(s) 1.68 -1.27 0.20; W(s) 0.78 1.42 0.04"}}, "doubts": ["Some of these results are doubtful; see the notes after them."], "notes_on_the_results": {"doubts": ["WO2Cl2* has a pose 0.30 eV lower in rev-vdW-DF2 that counts as broken, though its W–Cl distance is only 3.27 Å, so its energy depends on where a bond is taken to end."]}, "run_times": ["a search for a fragment's poses with the learned potential PET-MAD (70 atoms): 391 s on 16 vCPUs (AMD EPYC).", "a search for a step's saddles with the learned potential PET-MAD (70 atoms): 859 s on 16 vCPUs (Intel Xeon).", "rev-vdW-DF2 search for a saddle and its ends in our DFT code, with the learned potential PET-MAD choosing the steps (70 atoms): 2,232 s on 16 vCPUs (Intel Xeon).", "rev-vdW-DF2 relaxation of a slab in our DFT code (64 atoms): 78 s on 16 vCPUs (Intel Xeon).", "rev-vdW-DF2 single point on a slab in our DFT code, with a search for lower electronic states, 3 runs (64 to 70 atoms): 35 to 649 s each on 16 vCPUs (AMD EPYC).", "r²SCAN+rVV10 single point on a slab in our DFT code, with a search for lower electronic states, 2 runs (64 to 70 atoms): 196 to 335 s each on 16 vCPUs (Intel Xeon).", "optB88-vdW single point on a slab in our DFT code, with a search for lower electronic states, 2 runs (64 to 70 atoms): 62 to 75 s each on 16 vCPUs (AMD EPYC, Intel Xeon).", "RPBE single point on a slab in our DFT code, with a search for lower electronic states, 2 runs (64 to 70 atoms): 36 to 68 s each on 16 vCPUs (AMD EPYC, Intel Xeon).", "searches for saddles and their ends with a learned potential, and not DFT (70 atoms): 17 s on one shared H100.", "rev-vdW-DF2 force constants of an adsorbate by finite differences in our DFT code (70 atoms): 2,246 s on 16 vCPUs (Intel Xeon)."]}